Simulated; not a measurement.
{"formula": "In3SbS6", "space_group": "P2_1/m", "property": "dielectric response", "method": {"name": "r²SCAN perturbation theory for the field, and r²SCAN+rVV10 finite displacements for the vibrations, at 0 K", "program": "dft", "known_error": "In our tests against measurements, in r²SCAN, electronic permittivities of main-group and closed-shell compounds were typically 4% too high (65 crystals)."}, "notes": ["The indices and the reflectance, at normal incidence, hold well below the gap and above the vibrations, and the polarisability is by Clausius and Mossotti's relation. A single permittivity is a mean over directions, and the single index and the reflectance follow from the mean electronic permittivity. The principal indices are listed lowest first, and the birefringence is their spread.", "Tensors have x along a and y in the plane of a and b, and a Born tensor is that of the atom at its site's listed position, with a row for each direction of the field. An element's sites are numbered in the structure's order.", "The listed frequencies are harmonic, at Γ and transverse, with each degenerate set given once, and a negative one is imaginary. Stability away from Γ wasn't calculated.", "The values leave out spin–orbit coupling.", "The remaining notes are on the crystal's structure and ground state.", "The gap in r²SCAN+rVV10 is typically 20 to 30% too narrow, by our tests."], "caution": "The crystal's structure or ground state is in some doubt; see the notes after the results.", "values": {"static_permittivity": null, "electronic_permittivity": 8.41, "ionic_permittivity": null, "refractive_index": 2.9, "principal_refractive_indices": [2.639, 2.93, 3.113], "birefringence": 0.473, "reflectance_below_the_gap": 0.237, "electronic_polarisability_Å3_per_formula_unit": 39.0, "static_permittivity_tensor": null, "electronic_permittivity_tensor": [[6.98, 0, 0.14], [0, 9.69, 0], [0.14, 0, 8.57]], "born_charges_e": [{"site": "In1", "mean": 3.58, "tensor": [[2.9, 0, 1.21], [0, 3.82, 0], [0.58, 0, 4.02]]}, {"site": "In2", "mean": 3.44, "tensor": [[2.59, 0, -0.34], [0, 4.21, 0], [0.24, 0, 3.53]]}, {"site": "In3", "mean": 3.51, "tensor": [[3.38, 0, -0.47], [0, 3.88, 0], [0.07, 0, 3.28]]}, {"site": "Sb", "mean": 4.85, "tensor": [[2.98, 0, 0.17], [0, 7.38, 0], [-0.08, 0, 4.2]]}, {"site": "S1", "mean": -2.14, "tensor": [[-1.57, 0, -0.12], [0, -2.53, 0], [-0.38, 0, -2.34]]}, {"site": "S2", "mean": -2.23, "tensor": [[-1.93, 0, -0.51], [0, -2.49, 0], [-0.06, 0, -2.28]]}, {"site": "S3", "mean": -2.99, "tensor": [[-2.36, 0, -0.36], [0, -3.87, 0], [0.05, 0, -2.74]]}, {"site": "S4", "mean": -2.69, "tensor": [[-1.86, 0, 0.61], [0, -3.06, 0], [0.47, 0, -3.13]]}, {"site": "S5", "mean": -2.23, "tensor": [[-1.29, 0, 0.45], [0, -2.43, 0], [0.07, 0, -2.98]]}, {"site": "S6", "mean": -3.11, "tensor": [[-2.84, 0, -0.66], [0, -4.92, 0], [-0.95, 0, -1.57]]}], "infrared_active_frequencies_cm-1": [-9, 25, 44, 49, 53, 60, 81, 83, 96, 114, 154, 165, 192, 219, 223, 234, 241, 243, 255, 262, 265, 267, 287, 296, 302, 321, 353], "permittivity_that_each_adds": null, "other_optical_frequencies_cm-1": [-21, 43, 48, 53, 57, 74, 75, 82, 110, 111, 128, 133, 165, 177, 192, 204, 213, 219, 228, 247, 259, 264, 269, 285, 289, 290, 296, 306, 312, 359], "highest_polar_longitudinal_frequency_cm-1": 361}, "structure": {"cell": {"a": 12.274, "b": 3.861, "c": 10.661, "beta": 114.55}, "sites": [["In", "2e", 0.0306, 0.25, 0.152], ["In", "2e", 0.3671, 0.25, 0.8963], ["In", "2e", 0.788, 0.25, 0.5088], ["Sb", "2e", 0.4086, 0.25, 0.3196], ["S", "2e", 0.0656, 0.25, 0.4003], ["S", "2e", 0.1086, 0.25, 0.9591], ["S", "2e", 0.4107, 0.25, 0.557], ["S", "2e", 0.5815, 0.25, 0.9187], ["S", "2e", 0.7469, 0.25, 0.2608], ["S", "2e", 0.7554, 0.25, 0.7298]], "relaxed_in": "r²SCAN+rVV10", "starting_structure": "a calculated one from the Alexandria database"}, "ground_state": {"method": "r²SCAN+rVV10", "program": "dft", "energy_above_hull_meV_per_atom": 32, "magnetic_order": "none"}, "notes_on_the_results": {"notes": ["The static permittivity is too unsure to count as a result. A vibration at Γ is imaginary, at 21i cm⁻¹, so in r²SCAN+rVV10 the crystal would distort, unless zero-point motion or heat holds it. The ions' response holds only at a minimum. Moving the atoms along the vibration at 21i cm⁻¹ would lower the space group to P-1. From the electrons and the real vibrations alone, the static permittivity would be 54.0 along b, and from 16.6 to 31.3 in the plane of a and c, with a mean of 34.0. That leaves out a polar vibration that came out imaginary or at zero, so a real crystal's value may be far higher for a field along that vibration's dipole.", "The lowest optical vibration's kinetic energy is 84% Sb and 13% In, and the highest one's 90% S.", "By site, the lowest vibration's kinetic energy is 84% Sb and 11% In3.", "The structure's symmetry forbids piezoelectricity.", "The remaining notes are on the crystal's structure and ground state.", "The crystal's relaxation moved far from the starting structure.", "The crystal's strongest bonds, judged by their lengths, formed layers before its relaxation, and now form a three-dimensional network."]}, "run_times": {"this_property": ["r²SCAN+rVV10 finite-difference Γ-point phonons with their ground state (20 atoms, 40 k-points): 6.5 min on 16 vCPUs (Intel Xeon).", "r²SCAN DFPT permittivity and Born charges with their ground state (20 atoms, 40 k-points, further k-points of its own for the field's response): 2.0 min on 16 vCPUs (Intel Xeon).", "Together these used 2.2 vCPU-hours."]}}